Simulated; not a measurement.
{"material": "Hg₀.₀₆₂₅Mg₀.₉₃₇₅S/Ge on Ge(110)", "family": "junctions between semiconductors of different families", "design": {"substrate": "Ge", "face": "110", "first": "Hg0.0625Mg0.9375S", "second": "Ge"}, "junction": "Hg₀.₀₆₂₅Mg₀.₉₃₇₅S/Ge on Ge(110)", "substrate": "Ge", "face": "110", "method": "VASP. Each layer is strained to the substrate's lattice and relaxed in r²SCAN+rVV10. Its band edges are HSE06's, plus the shift that spin–orbit coupling gives the valence edge in r²SCAN. A superlattice of the two, relaxed in r²SCAN, lines them up. An alloy's conduction edge is the centre of its lowest unfolded valley. Its valence edge comes from the centre of its cell's three top levels, split again by the standard three-band formula, with its parents' calculated splitting under this strain and the cell's own strength of spin–orbit coupling.", "check_against_measurements": {"summary": "Against 14 measured junctions between families, the barrier for holes missed by 0.38 eV on average and by up to 0.75. Ten have germanium or its tin alloy as one side, six of them from one laboratory, and all ten steps came out too large in size. Only two join a III–V to a II–VI, and both came out about 0.2 eV too small. The other two, with silicon and copper chloride, came out 0.6 eV too small, and silicon-rich layers were left out of these rules after that was seen. Ten were measured on (001), where the offset depends on the interface's make-up, and all were calculated on (110). Barriers for electrons missed by 0.34 on average, their changes were no better than predicting none, and the gaps weren't scored.", "properties": {"barrier for holes": {"bar": "missed, with values 0.38 eV off on average against a bar of 0.34, though its error in a change is 0.17 where predicting no change has 0.49", "least_change_taken_as_resolved": "0.65 eV"}}, "failed": {"barrier for electrons": "an error in a change of 0.34 eV, against a bar of 0.17 and 0.33 for predicting no change"}}, "limits": "The atoms are at rest and the interfaces abrupt. Each layer is taken as coherent and uniform, whether or not it could be grown so. This method's gaps are mostly too small, by up to about 0.3 eV in cubic III–V compounds, 0.5 in cubic II–VI ones and 0.9 in ZnO, so it can close a narrow gap that is really open. Real interfaces between families mix and dope each other, which is left out. Against the centre of the top levels in cells of 256 atoms, in r²SCAN without spin–orbit coupling, an alloy's valence edge was mostly within 0.04 eV, but up to 0.12 too low in alloys of very unlike anions, whose highest, partly localised level lay up to 0.18 above it. The small cell also mixes the valleys, so the conduction edge can lie 0.3 eV above the cell's lowest level, and is then uncertain by about 0.1.", "definition": "A barrier is the step in energy that a carrier meets in passing from the first layer into the second, as the mean of the superlattice's two interfaces. For electrons it is the second layer's conduction edge less the first's, and for holes the first layer's valence edge less the second's.", "barriers_eV": {"HSE06": {"electrons": -0.162, "holes": -2.839}, "HSE06 with spin–orbit coupling": {"electrons": -0.162, "holes": -2.915}}, "alignment_as_calculated": "of type I, with both carriers in the second layer, though its smaller barrier is near enough to zero for the method's error to change the type", "first_layer": {"material": "Hg0.0625Mg0.9375S", "cell": "one special quasirandom structure of 32 atoms", "unstrained_a_by_Vegards_law_A": 5.663, "mean_strain_in_plane_percent": -0.23, "strain_along_growth_axis_percent": 0.22, "mean_tensile_stress_in_plane_GPa": -0.3, "mean_bond_lengths_A": {"Hg–S": 2.557, "Mg–S": 2.444}, "band_gap_eV": {"HSE06": 3.813, "HSE06 with spin–orbit coupling": 3.793}, "HSE06_valleys_above_conduction_edge_eV": {"Γ": [0.0], "X": [0.81, 0.81, 0.8], "Δ": [1.0, 1.0, 0.98], "L": [1.98, 1.98, 1.95, 1.95]}, "splitting_of_top_two_valence_bands_from_its_parents_under_this_strain_eV": 0.016, "small_cells_own_highest_level_above_the_valence_edge_eV": 0.037, "structure_before_relaxing": {"cell_A": [[7.99, 0.0, 0.0], [0.0, 11.3, 0.0], [0.0, 0.0, 8.02]], "symbols": ["Hg", "S", "Mg", "S", "Mg", "S", "Mg", "S", "Mg", "S", "Mg", "S", "Mg", "S", "Mg", "S", "Mg", "S", "Mg", "S", "Mg", "S", "Mg", "S", "Mg", "S", "Mg", "S", "Mg", "S", "Mg", "S"], "positions_A": [[0.0, 0.0, 1.002], [0.0, 1.412, 3.007], [1.998, 2.825, 3.007], [1.998, 4.238, 1.002], [0.0, 0.0, 5.012], [0.0, 1.412, 7.017], [1.998, 2.825, 7.017], [1.998, 4.238, 5.012], [0.0, 5.65, 1.002], [0.0, 7.062, 3.007], [1.998, 8.475, 3.007], [1.998, 9.888, 1.002], [0.0, 5.65, 5.012], [0.0, 7.062, 7.017], [1.998, 8.475, 7.017], [1.998, 9.888, 5.012], [3.995, 0.0, 1.002], [3.995, 1.412, 3.007], [5.993, 2.825, 3.007], [5.993, 4.238, 1.002], [3.995, 0.0, 5.012], [3.995, 1.412, 7.017], [5.993, 2.825, 7.017], [5.993, 4.238, 5.012], [3.995, 5.65, 1.002], [3.995, 7.062, 3.007], [5.993, 8.475, 3.007], [5.993, 9.888, 1.002], [3.995, 5.65, 5.012], [3.995, 7.062, 7.017], [5.993, 8.475, 7.017], [5.993, 9.888, 5.012]]}, "structure_after_relaxing": {"cell_A": [[7.99, 0.0, 0.0], [0.0, 11.3, 0.0], [0.0, 0.0, 8.027]], "symbols": ["Hg", "S", "Mg", "S", "Mg", "S", "Mg", "S", "Mg", "S", "Mg", "S", "Mg", "S", "Mg", "S", "Mg", "S", "Mg", "S", "Mg", "S", "Mg", "S", "Mg", "S", "Mg", "S", "Mg", "S", "Mg", "S"], "positions_A": [[-0.0, -0.002, 1.003], [-0.0, 1.47, 3.096], [2.003, 2.851, 3.03], [1.995, 4.226, 1.003], [0.0, -0.029, 5.017], [0.0, 1.47, 6.937], [2.004, 2.851, 7.003], [2.001, 4.267, 5.017], [0.0, 5.638, 1.003], [0.0, 7.055, 3.005], [2.001, 8.453, 3.031], [2.081, 9.814, 1.003], [-0.0, 5.669, 5.017], [-0.0, 7.055, 7.028], [2.0, 8.453, 7.002], [2.006, 9.881, 5.017], [3.995, 0.026, 1.003], [3.995, 1.425, 3.013], [5.987, 2.851, 3.03], [5.995, 4.226, 1.003], [3.995, 0.019, 5.017], [3.995, 1.425, 7.02], [5.987, 2.851, 7.004], [5.99, 4.267, 5.017], [3.995, 5.633, 1.004], [3.995, 7.042, 3.008], [5.99, 8.453, 3.031], [5.909, 9.814, 1.003], [3.995, 5.67, 5.017], [3.995, 7.042, 7.026], [5.99, 8.453, 7.002], [5.984, 9.881, 5.017]]}}, "second_layer": {"material": "Ge", "cell": "four atoms", "unstrained_a_by_Vegards_law_A": 5.65, "mean_strain_in_plane_percent": 0.0, "strain_along_growth_axis_percent": -0.0, "mean_tensile_stress_in_plane_GPa": -0.1, "mean_bond_lengths_A": {"Ge–Ge": 2.447}, "band_gap_eV": {"HSE06": 0.812, "HSE06 with spin–orbit coupling": 0.716}, "HSE06_valleys_above_conduction_edge_eV": {"L": [-0.0, -0.0, 0.0, 0.0], "Γ": [0.09], "Δ": [0.24, 0.24, 0.24], "X": [0.44, 0.44, 0.44]}, "r2SCAN_splitting_of_top_two_valence_bands_eV": 0.0, "structure_before_relaxing": {"cell_A": [[3.995, 0.0, 0.0], [0.0, 5.65, 0.0], [0.0, 0.0, 3.995]], "symbols": ["Ge", "Ge", "Ge", "Ge"], "positions_A": [[0.0, 0.0, 0.999], [0.0, 1.412, 2.996], [1.998, 2.825, 2.996], [1.998, 4.238, 0.999]]}, "structure_after_relaxing": {"cell_A": [[3.995, 0.0, 0.0], [0.0, 5.65, 0.0], [0.0, 0.0, 3.995]], "symbols": ["Ge", "Ge", "Ge", "Ge"], "positions_A": [[0.0, 0.0, 0.999], [0.0, 1.412, 2.996], [1.998, 2.825, 2.996], [1.998, 4.238, 0.999]]}}, "superlattice_before_relaxing": {"cell_A": [[7.99, 0.0, 0.0], [0.0, 11.3, 0.0], [0.0, 0.0, 32.034]], "symbols": ["Hg", "S", "Mg", "S", "Mg", "S", "Mg", "S", "Mg", "S", "Mg", "S", "Mg", "S", "Mg", "S", "Mg", "S", "Mg", "S", "Mg", "S", "Mg", "S", "Mg", "S", "Mg", "S", "Mg", "S", "Mg", "S", "Hg", "S", "Mg", "S", "Mg", "S", "Mg", "S", "Mg", "S", "Mg", "S", "Mg", "S", "Mg", "S", "Mg", "S", "Mg", "S", "Mg", "S", "Mg", "S", "Mg", "S", "Mg", "S", "Mg", "S", "Mg", "S", "Ge", "Ge", "Ge", "Ge", "Ge", "Ge", "Ge", "Ge", "Ge", "Ge", "Ge", "Ge", "Ge", "Ge", "Ge", "Ge", "Ge", "Ge", "Ge", "Ge", "Ge", "Ge", "Ge", "Ge", "Ge", "Ge", "Ge", "Ge", "Ge", "Ge", "Ge", "Ge", "Ge", "Ge", "Ge", "Ge", "Ge", "Ge", "Ge", "Ge", "Ge", "Ge", "Ge", "Ge", "Ge", "Ge", "Ge", "Ge", "Ge", "Ge", "Ge", "Ge", "Ge", "Ge", "Ge", "Ge", "Ge", "Ge", "Ge", "Ge", "Ge", "Ge", "Ge", "Ge"], "positions_A": [[7.99, 11.298, 1.003], [7.99, 1.47, 3.096], [2.003, 2.851, 3.03], [1.995, 4.226, 1.003], [0.0, 11.271, 5.017], [0.0, 1.47, 6.937], [2.004, 2.851, 7.003], [2.001, 4.267, 5.017], [0.0, 5.638, 1.003], [0.0, 7.055, 3.005], [2.001, 8.453, 3.031], [2.081, 9.814, 1.003], [7.99, 5.669, 5.017], [7.99, 7.055, 7.028], [2.0, 8.453, 7.002], [2.006, 9.881, 5.017], [3.995, 0.026, 1.003], [3.995, 1.425, 3.013], [5.987, 2.851, 3.03], [5.995, 4.226, 1.003], [3.995, 0.019, 5.017], [3.995, 1.425, 7.02], [5.987, 2.851, 7.004], [5.99, 4.267, 5.017], [3.995, 5.633, 1.004], [3.995, 7.042, 3.008], [5.99, 8.453, 3.031], [5.909, 9.814, 1.003], [3.995, 5.67, 5.017], [3.995, 7.042, 7.026], [5.99, 8.453, 7.002], [5.984, 9.881, 5.017], [7.99, 11.298, 9.03], [7.99, 1.47, 11.123], [2.003, 2.851, 11.056], [1.995, 4.226, 9.03], [0.0, 11.271, 13.043], [0.0, 1.47, 14.964], [2.004, 2.851, 15.03], [2.001, 4.267, 13.043], [0.0, 5.638, 9.03], [0.0, 7.055, 11.032], [2.001, 8.453, 11.058], [2.081, 9.814, 9.03], [7.99, 5.669, 13.043], [7.99, 7.055, 15.055], [2.0, 8.453, 15.029], [2.006, 9.881, 13.043], [3.995, 0.026, 9.03], [3.995, 1.425, 11.04], [5.987, 2.851, 11.057], [5.995, 4.226, 9.03], [3.995, 0.019, 13.043], [3.995, 1.425, 15.047], [5.987, 2.851, 15.03], [5.99, 4.267, 13.043], [3.995, 5.633, 9.031], [3.995, 7.042, 11.035], [5.99, 8.453, 11.058], [5.909, 9.814, 9.03], [3.995, 5.67, 13.044], [3.995, 7.042, 15.053], [5.99, 8.453, 15.029], [5.984, 9.881, 13.043], [7.99, 0.0, 17.052], [7.99, 1.412, 19.05], [1.998, 2.825, 19.05], [1.998, 4.238, 17.052], [7.99, 0.0, 21.047], [7.99, 1.412, 23.045], [1.998, 2.825, 23.045], [1.998, 4.238, 21.047], [7.99, 0.0, 25.042], [7.99, 1.412, 27.04], [1.998, 2.825, 27.04], [1.998, 4.238, 25.042], [7.99, 0.0, 29.038], [7.99, 1.412, 31.035], [1.998, 2.825, 31.035], [1.998, 4.238, 29.038], [7.99, 5.65, 17.052], [7.99, 7.062, 19.05], [1.998, 8.475, 19.05], [1.998, 9.888, 17.052], [7.99, 5.65, 21.047], [7.99, 7.062, 23.045], [1.998, 8.475, 23.045], [1.998, 9.888, 21.047], [7.99, 5.65, 25.042], [7.99, 7.062, 27.04], [1.998, 8.475, 27.04], [1.998, 9.888, 25.042], [7.99, 5.65, 29.038], [7.99, 7.062, 31.035], [1.998, 8.475, 31.035], [1.998, 9.888, 29.038], [3.995, 0.0, 17.052], [3.995, 1.412, 19.05], [5.993, 2.825, 19.05], [5.993, 4.238, 17.052], [3.995, 0.0, 21.047], [3.995, 1.412, 23.045], [5.993, 2.825, 23.045], [5.993, 4.238, 21.047], [3.995, 0.0, 25.042], [3.995, 1.412, 27.04], [5.993, 2.825, 27.04], [5.993, 4.238, 25.042], [3.995, 0.0, 29.038], [3.995, 1.412, 31.035], [5.993, 2.825, 31.035], [5.993, 4.238, 29.038], [3.995, 5.65, 17.052], [3.995, 7.062, 19.05], [5.993, 8.475, 19.05], [5.993, 9.888, 17.052], [3.995, 5.65, 21.047], [3.995, 7.062, 23.045], [5.993, 8.475, 23.045], [5.993, 9.888, 21.047], [3.995, 5.65, 25.042], [3.995, 7.062, 27.04], [5.993, 8.475, 27.04], [5.993, 9.888, 25.042], [3.995, 5.65, 29.038], [3.995, 7.062, 31.035], [5.993, 8.475, 31.035], [5.993, 9.888, 29.038]]}, "superlattice_after_relaxing": {"cell_A": [[7.99, 0.0, 0.0], [0.0, 11.3, 0.0], [0.0, 0.0, 32.034]], "symbols": ["Hg", "S", "Mg", "S", "Mg", "S", "Mg", "S", "Mg", "S", "Mg", "S", "Mg", "S", "Mg", "S", "Mg", "S", "Mg", "S", "Mg", "S", "Mg", "S", "Mg", "S", "Mg", "S", "Mg", "S", "Mg", "S", "Hg", "S", "Mg", "S", "Mg", "S", "Mg", "S", "Mg", "S", "Mg", "S", "Mg", "S", "Mg", "S", "Mg", "S", "Mg", "S", "Mg", "S", "Mg", "S", "Mg", "S", "Mg", "S", "Mg", "S", "Mg", "S", "Ge", "Ge", "Ge", "Ge", "Ge", "Ge", "Ge", "Ge", "Ge", "Ge", "Ge", "Ge", "Ge", "Ge", "Ge", "Ge", "Ge", "Ge", "Ge", "Ge", "Ge", "Ge", "Ge", "Ge", "Ge", "Ge", "Ge", "Ge", "Ge", "Ge", "Ge", "Ge", "Ge", "Ge", "Ge", "Ge", "Ge", "Ge", "Ge", "Ge", "Ge", "Ge", "Ge", "Ge", "Ge", "Ge", "Ge", "Ge", "Ge", "Ge", "Ge", "Ge", "Ge", "Ge", "Ge", "Ge", "Ge", "Ge", "Ge", "Ge", "Ge", "Ge", "Ge", "Ge"], "positions_A": [[7.99, 11.422, 0.784], [7.99, 1.228, 3.191], [1.997, 2.557, 3.05], [1.998, 4.043, 1.038], [0.0, 11.023, 5.063], [0.0, 1.225, 6.981], [2.013, 2.59, 7.009], [2.01, 4.006, 5.02], [-0.0, 5.488, 1.083], [-0.0, 6.814, 3.119], [1.989, 8.214, 3.025], [2.015, 9.665, 1.035], [7.99, 5.383, 5.083], [7.99, 6.808, 7.061], [2.001, 8.203, 7.001], [2.001, 9.629, 5.022], [3.995, -0.203, 1.104], [3.995, 1.171, 3.114], [5.993, 2.557, 3.05], [5.992, 4.043, 1.038], [3.995, -0.263, 5.08], [3.995, 1.166, 7.057], [5.978, 2.59, 7.009], [5.98, 4.006, 5.02], [3.995, 5.495, 1.089], [3.995, 6.831, 3.113], [6.001, 8.214, 3.025], [5.975, 9.665, 1.035], [3.995, 5.405, 5.075], [3.995, 6.801, 7.06], [5.99, 8.203, 7.001], [5.989, 9.629, 5.022], [7.99, 11.057, 9.071], [7.99, 1.236, 11.162], [2.015, 2.586, 10.994], [1.999, 3.989, 9.01], [0.0, 11.021, 13.065], [0.0, 1.217, 15.042], [1.999, 2.652, 14.986], [2.002, 4.006, 12.967], [0.0, 5.394, 9.048], [0.0, 6.8, 11.051], [2.003, 8.191, 11.002], [2.08, 9.57, 9.012], [7.99, 5.383, 13.04], [7.99, 6.872, 15.026], [1.996, 8.31, 14.987], [1.999, 9.644, 12.951], [3.995, -0.236, 9.047], [3.995, 1.164, 11.049], [5.976, 2.586, 10.994], [5.992, 3.989, 9.01], [3.995, -0.268, 13.03], [3.995, 1.214, 15.022], [5.992, 2.652, 14.986], [5.989, 4.006, 12.967], [3.995, 5.397, 9.052], [3.995, 6.787, 11.065], [5.988, 8.191, 11.002], [5.911, 9.57, 9.012], [3.995, 5.387, 13.058], [3.995, 6.879, 15.037], [5.994, 8.31, 14.987], [5.991, 9.644, 12.951], [7.99, 0.096, 17.16], [7.99, 1.699, 19.024], [1.998, 3.11, 19.055], [1.998, 4.348, 16.953], [7.99, 0.257, 21.013], [7.99, 1.677, 23.007], [1.998, 3.087, 23.058], [1.998, 4.497, 21.062], [7.99, 0.259, 24.995], [7.99, 1.669, 26.984], [1.997, 3.081, 27.057], [1.996, 4.501, 25.057], [7.99, 0.24, 28.956], [7.99, 1.692, 30.898], [2.066, 2.981, 30.935], [2.006, 4.545, 29.036], [7.99, 5.744, 17.152], [7.99, 7.346, 19.023], [1.998, 8.758, 19.056], [1.996, 10.0, 16.958], [7.99, 5.908, 21.019], [7.99, 7.324, 23.022], [1.998, 8.735, 23.061], [1.998, 10.145, 21.063], [7.99, 5.915, 25.024], [7.99, 7.324, 27.024], [1.996, 8.741, 27.068], [1.997, 10.149, 25.06], [7.99, 5.948, 29.041], [7.99, 7.178, 31.144], [2.005, 8.567, 30.975], [2.013, 10.154, 29.084], [3.995, 0.094, 17.152], [3.995, 1.697, 19.023], [5.993, 3.11, 19.055], [5.992, 4.348, 16.953], [3.995, 0.258, 21.018], [3.995, 1.674, 23.021], [5.992, 3.087, 23.057], [5.992, 4.497, 21.062], [3.995, 0.26, 25.02], [3.995, 1.67, 27.016], [5.993, 3.081, 27.057], [5.994, 4.501, 25.057], [3.995, 0.291, 29.028], [3.995, 1.496, 31.152], [5.924, 2.981, 30.935], [5.984, 4.545, 29.035], [3.995, 5.744, 17.156], [3.995, 7.346, 19.025], [5.992, 8.758, 19.056], [5.995, 10.0, 16.958], [3.995, 5.908, 21.018], [3.995, 7.323, 23.019], [5.992, 8.735, 23.061], [5.992, 10.145, 21.063], [3.995, 5.912, 25.017], [3.995, 7.335, 27.003], [5.994, 8.74, 27.068], [5.993, 10.149, 25.06], [3.995, 5.96, 29.008], [3.995, 7.157, 31.126], [5.985, 8.567, 30.975], [5.977, 10.154, 29.084]]}, "run_times": ["r²SCAN+rVV10 relaxation of a strained layer in VASP, 2 runs (4 to 32 atoms): 65 to 1,282 s each on 16 vCPUs (AMD EPYC, Intel Xeon).", "r²SCAN and HSE06 levels of a strained layer in VASP, 2 runs (4 to 32 atoms): 246 to 1,028 s each on 16 vCPUs (AMD EPYC, Intel Xeon).", "r²SCAN levels of a strained layer, without and with spin–orbit coupling, in VASP, 2 runs (4 to 32 atoms): 62 to 375 s each on 16 vCPUs (AMD EPYC, Intel Xeon).", "r²SCAN relaxation of the superlattice in VASP, 2 runs (128 atoms): 3,003 to 4,510 s each on 60 vCPUs (Intel Xeon)."]}